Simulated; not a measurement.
{"formula": "YMn3Al4O12", "space_group": "Im-3", "property": "band gap and magnetic moments under pressure", "method": {"name": "r²SCAN+U (U = 1.7 eV on Mn), from cells of slightly less and more volume with the shape and atoms relaxed, at 0 K", "program": "dft", "known_error": "In our tests of r²SCAN on nine mostly stiff crystals without moments, the gap's dE/d ln V was on average 1.0 eV from the measured one and its dE/dP 7 meV per GPa, though a soft crystal's error per GPa can be many times that, and those tests say nothing of a magnet's slopes."}, "notes": ["The remaining notes are on the crystal's structure and ground state.", "In our tests on oxides, the gap in r²SCAN with a U missed measured ones by 0.5 eV on average, and was about as often too wide as too narrow.", "r²SCAN+U can choose the wrong magnetic order, or give one to a crystal that really has none."], "values": {"gap_slope_with_pressure_meV_per_GPa": 14.6, "gap_slope_with_log_volume_eV": -3.35, "least_direct_gap_slope_with_log_volume_eV": -3.3, "log_moment_slope_with_log_volume": 0.26, "hydrostatic_bulk_modulus_GPa": 229}, "structure": {"cell": {"a": 7.174}, "sites": [["Y", "2a", 0, 0, 0], ["Mn", "6b", 0, 0.5, 0.5], ["Al", "8c", 0.25, 0.25, 0.25], ["O", "24g", 0, 0.181, 0.3021]], "relaxed_in": "r²SCAN+U (U = 1.7 eV on Mn)", "starting_structure": "a calculated one from the Open Quantum Materials Database"}, "ground_state": {"method": "r²SCAN+U", "program": "dft", "energy_above_hull_meV_per_atom": 3, "band_gap_eV": 2.98, "magnetic_order": "antiferromagnetic"}, "notes_on_the_results": {"notes": ["With 2% less and more volume (steps of 0.02 in ln V), and the shape and atoms relaxed, in the same magnetic order, the pressure changes by +4.78 and −4.40 GPa, which is a bulk modulus of 229 GPa.", "The r²SCAN+U gap changes by +66 meV when squeezed and by −68 meV when stretched, so dE/d ln V is −3.35 eV and dE/dP is 14.6 meV per GPa.", "The least direct gap changes by +65 meV when squeezed and by −67 meV when stretched, so its dE/d ln V is −3.30 eV and its dE/dP is 14.4 meV per GPa.", "The integral of the spin density's size, which is 0.64 μB per atom, changes by −0.51% when squeezed and by +0.53% when stretched, so d ln m/d ln V is 0.26."]}, "run_times": {"this_property": ["r²SCAN+U relaxation in a fixed cell, 3 runs (40 atoms, 108 k-points, spin-polarised): from 23 s to 27 s (both of those: 3 steps) on 16 vCPUs (AMD EPYC), summing to 76 s.", "r²SCAN+U single point with band energies, 3 runs (40 atoms, 108 k-points, bands at 20 k-points, spin-polarised): 16 to 19 s each on 16 vCPUs (AMD EPYC), summing to 52 s.", "Together these used 34 vCPU-minutes."]}}